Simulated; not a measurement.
{"formula": "Mo2CrB2", "space_group": "Immm", "property": "optical response and colour of a metal", "method": {"name": "r²SCAN", "program": "dft", "known_error": "In our tests on 21 metals, its reflectance near 633 nm missed the measured one by 4 percentage points in the median, but by 19 to 28 in copper, TiN and AuAl₂, and in an earlier test by 38 in VN."}, "notes": ["The spectrum is that of independent particles, without local fields or spin–orbit coupling. The free electrons' damping isn't calculated, but taken as 0.1 eV. The transitions between bands are smeared by 0.1 eV, and their lifetimes, which would smooth peaks and dips, are left out.", "A reflectance is a flat surface's at normal incidence, and the colour is that of its mirror reflection in daylight. They and ε are means over polarisations. The film is free-standing and has that mean ε, and the sunlight is AM1.5G. The sphere is far smaller than the wavelength, and a value for a range is a mean over photon energy. The dip is the lowest clear local minimum from 390 to 750 nm, and its place is only rough.", "These are the figures of the magnetic order that is given, and can change much with that order. The plasma energy and colour can be far off if the moments are false.", "The lowest plasmon is taken as the first energy at which ε₁ rises through zero with an ε₂ under 2, or under 5 if that zero is sharp. The strongest peak of energy loss can lie far higher. Over 8 eV ε₁ often grazes zero, so the plasmon can be many eV wide, and another zero could have counted. Its energy hasn't been tested against measurement.", "The remaining notes are on the crystal's structure and ground state.", "r²SCAN puts the magnetic metals Cr, Fe and Co too low in energy beside many of their compounds, so one that has been made can seem unstable, most of all where that element is among its competing phases."], "caution": "The crystal's structure or ground state is in some doubt; see the notes after the results.", "values": {"unscreened_plasma_energy_of_free_electrons_eV": 4.7, "least_unscreened_plasma_energy_over_polarisations_eV": 4.27, "polarisation_of_plasmon_and_onset": "along b", "lowest_plasmon_eV": 9.65, "interband_onset_eV": null, "reflectance_percent": {"450 nm": 53, "550 nm": 54, "633 nm": 55, "650 nm": 55}, "permittivity_at_633_nm": {"ε1": 1.4, "ε2": 23}, "dip_in_reflectance": {"wavelength_nm": 390, "reflectance_percent": 46}, "interband_ε2": {"0.5 eV": 91, "0.75 eV": 57, "1 eV": 51, "1.25 eV": 33, "1.5 eV": 29, "2 eV": 23, "3 eV": 17, "5 eV": 13}, "colour_CIELAB": {"L*": 78, "a*": 0, "b*": 2, "C*": 2}, "sunlight_absorbed_by_an_opaque_piece_percent": 39, "daylight_through_a_10_nm_film_percent": 20, "width_of_hyperbolic_range_eV": 0.0, "absorption_of_a_small_sphere_in_water_um2_per_um3": {"400 to 700 nm": 12, "700 to 1350 nm": 4.3}, "mean_interband_ε2_from_800_to_2500_nm": 49}, "structure": {"cell": {"a": 3.07, "b": 4.754, "c": 7.209}, "sites": [["Mo", "4i", 0, 0, 0.2936], ["Cr", "2b", 0, 0.5, 0.5], ["B", "4g", 0, 0.3091, 0]], "relaxed_in": "r²SCAN", "starting_structure": "a calculated one from the Alexandria database"}, "ground_state": {"method": "r²SCAN", "program": "dft", "energy_above_hull_meV_per_atom": 50, "magnetic_order": "ferromagnetic", "kind_of_order_is_decided_in_this_method": false}, "notes_on_the_results": {"notes": ["The free electrons' plasma energy is 4.70 eV (4.7 along a, 5.1 along b and 4.3 along c). The plasmon is given for light polarised along b, where the crystal conducts best. That polarisation's ε₁ first rises through zero at 1.83 eV, but with an ε₂ of 18 that is too damped to count as a plasmon. The lowest zero that is sharp, or has little loss, is the plasmon at 9.65 eV.", "For light polarised along b, the ε₂ of the transitions between bands is already over 1 at 0.3 eV, the lowest energy that is looked at, so no onset is given. A clear window, in which it stays under 1 just above the plasmon, is looked for only where the plasmon lies under 5 eV.", "At 633 nm, by axis, ε is 3.8 + 21i along a, 1.4 + 21i along b and −0.92 + 27i along c. Depending on the polarisation, it reflects 52% along a, 53% along b and 59% along c, a contrast of 7 points.", "The absorption of a small sphere of it in water has no strong, clear peak between 0.5 and 5 eV, but rises to 40 μm² per μm³ by 5 eV. The sphere's plasmon needs ε₁ near −3.5 and a small ε₂.", "From 3.52 eV to 5.46 eV, ε₁ is negative for one polarisation and positive for another, and that is the widest of several such stretches. But to count as hyperbolic it has to be larger in size than ε₂ in both, and no such range is 0.05 eV wide. Within that stretch it comes nearest at 5.16 eV, where ε is −3.5 + 12i along a, −3.0 + 12i along b and 2.5 + 14i along c.", "The remaining notes are on the crystal's structure and ground state.", "The crystal lies 50 meV per atom above another structure of this formula, one from the Materials Project in space group P4/mbm.", "The magnetic order is undecided, since the lowest states are too close to rank with confidence. DFT often gives a metal weak moments that the real one lacks, so this one's may not be real."]}, "run_times": {"this_property": ["r²SCAN single point with independent-particle optics (5 atoms, 1,728 k-points, 432-point k-mesh for the optics, 60 bands, k·p interpolation between the k-points, spin-polarised): 86 s on 4 vCPUs (Intel Xeon)."]}}